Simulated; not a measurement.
{"defect": "interstitial H", "place": "5.1 Å into the amorphous SiO₂ from interface 2, monolayer MoS₂ over amorphous SiO₂", "stack": "amorphous SiO₂ on monolayer MoS₂", "series": ["interstitial H in a stack of amorphous SiO₂ on monolayer MoS₂, by its depth at interface 2, monolayer MoS₂ over amorphous SiO₂"], "model": "The clean cell has 183 atoms and is 12.7 × 11.0 Å in the plane. It repeats 6 Å of monolayer MoS₂ and 16 Å of amorphous SiO₂, with no vacuum. The periodic stack alternates unstrained monolayer MoS₂ with amorphous SiO₂, whose outermost O atoms are 14 Å apart, across van der Waals gaps. The oxide's faces have 2.9 hydroxyl groups per nm². The oxide was melted and quenched alone, between flat walls, on the learned potential NEP89, and then annealed on the learned potential PET-MAD, while a restraint kept the film from polarising along the normal. This one was chosen from 8 that r²SCAN+rVV10 relaxed, by their energies, gaps, built-in fields and odd coordinations. r²SCAN+rVV10 aged it by keeping whichever of 84 local disturbances lowered it, and relaxed its atoms and its period. It is one model of many possible local structures.", "method": "Plane-wave PAW DFT in our DFT code, with waves that fade out about a cutoff of 510 eV and end at 561, the one k-point (¼, ¼, ¼) and 0.01 eV of Gaussian smearing. The meta-GGA r²SCAN and the screened hybrid HSE06 each relaxed all the atoms, at a fixed lattice. In this stack r²SCAN has rVV10 and HSE06 has D3(BJ), and the others have no dispersion. In the model that corrects for periodic images, the sheet has its bulk crystal's permittivities over one layer's spacing, and a further 0.6 Å of vacuum, with smoothed edges, parts it from the insulator on each side. That width was fitted to the far atoms' potentials in 58 charged states of such stacks with glasses, and in five with h-BN. The learned potential PET-MAD, which knows no charge, relaxed 74 starts near this site and proposed 32 forms. Rough neutral single points, and then the relaxed states' orbitals, suggested which charges could be stable with the Fermi level between about -1.6 and 3.7 eV on HSE06's scale below. No charge past ±4 was tried, nor past ±2 in a cell that differs from the clean one only by an O atom or an added H. r²SCAN relaxed the likeliest forms, and some that were built by rule, with the charge +1, 0 or −1. In each charge that it held, it also relaxed any new form among the lowest two that another learned potential found from those forms and 32 or more distortions. That search had two rounds, whose starts and forms are counted together, repeats included. The second had more and other distortions, and handed up to twice as many forms to r²SCAN. HSE06 relaxed the lowest of them and further starts, with the charge +1, 0 or −1. Each charge's lowest state was then solved again, in every functional, with a free spin and a search for lower electronic states. A charge counts only if it stays at the defect. Its periodic images are removed by this study's own solution of Komsa and Pasquarello's model, with a Gaussian charge and a fitted dipole between layers of calculated permittivity, lined up at the far atoms. As a check, HSE06 relaxed each state again in a cell of twice the area, without that search. A layer's band edges are calculated apart, in the same functional on a k-mesh, and lined up by the potential at its inner atoms. They are the bulk material's, and lack a thin layer's confinement, though a monolayer's are those of the lone sheet. A crystal's have r²SCAN's shift from spin–orbit coupling, which nothing else has, and a glass's lie in the tails of its bands. No energy has vibrations or temperature.", "known_errors": "Against 10 measured levels of dangling bonds at Si and SiC under SiO₂, HSE06 was 0.58 eV off on average (28% of the gap). That failed our check, as it did no better between like cases than predicting no change. On Si its +1/0 levels were on average 0.31 eV too low (28%), and its 0/−1 levels 0.13 eV too high (12%). On SiC those of a C adatom over a second-layer C, which may not be the measured centre, were 2.01 eV too high (62%). Against 46 measured levels of main-group defects in bulk crystals, placed in the middle of such stacks' channels, HSE06 gave a value for 43, and was 0.13 eV off on average (7% of the gap). That missed our marks, but beat predicting no change between like cases. Against 24 measured levels of transition metals placed likewise, HSE06 was 0.18 eV off on average (13% of the gap). That passed our check. Against 9 measured levels in insulators, which are less surely assigned, HSE06 gave a value for 7, and was 0.54 eV off on average (8% of the insulator's calculated gap), mostly too low. That missed our marks, but beat predicting no change between like cases. Against 36 measured valence offsets at insulators, HSE06 was 0.73 eV off on average (36% of their size), mostly too low. That missed our marks, but beat predicting no change between like cases. HSE06's isotropic hyperfine couplings were a median of 22% from 9 measured ones. That missed our marks, but beat predicting no change between like cases. This stack's HSE06 barrier for holes from MoS₂ into amorphous SiO₂, as a mean over its interfaces, is 1.17 eV (30%) under one laboratory's measurement. A 4×4 k-mesh moved r²SCAN's formation energies of seven defects by up to 0.03 eV (about 1%) in a stack on Si that is 12 Å wide, and a Si vacancy's by 0.18 eV (about 5%) in one of 11 Å. The search for forms had one round unless the method says two, and it can miss a lower one, above all in a glass. After one round, a harder search put some charge over 0.1 eV lower in r²SCAN in 18 of 70 random defects, by 0.55 eV on average (19% of those formation energies) and up to 1.3. After two, a third round did so in 8 of 50 others, by 0.47 eV on average (23% of those formation energies) and up to 1.0. A state with fewer than two unpaired electrons had our DFT code's light search for lower electronic states, and its standard one lowered none of 180 such states. In 139 defects, VASP's r²SCAN levels on the same structures differed by 0.02 eV on average (0.8% of the first layer's HSE06 gap).", "notes": ["The defect may have further levels in its own layer's wider gap, since a charge whose orbital lies in the bands of monolayer MoS₂ can't be kept on it here.", "In charge +1 it lies 6.4 Å into the amorphous SiO₂ from interface 2, monolayer MoS₂ over amorphous SiO₂.", "In charge −1 it lies 7.2 Å into the amorphous SiO₂ from interface 2, monolayer MoS₂ over amorphous SiO₂.", "At a level outside the gap of monolayer MoS₂, one of the two charges would in time give its carrier to those bands. It stays at the defect here, since this thin cell's gap is wider or its own atoms hold it."], "conventions": "Edges, levels and orbitals count from each functional's own valence edge of monolayer MoS₂, where that layer comes nearest to the defect. A formation energy has the Fermi level there, and exchanges atoms with H₂ molecules. Atoms keep their numbers in the clean stack. The near atoms' places count from the defect's centre, with z across the layers. Each is at its periodic image nearest that, so a bond may cross the cell's edge. An IAO charge is an atom's charge in our DFT code's intrinsic atomic orbitals. A distortion leaves out any shift of the whole sheet against the film.", "band_edges_eV": {"HSE06": {"monolayer MoS₂": {"valence": 0.0, "conduction": 2.12}, "amorphous SiO₂": {"valence": -2.75, "conduction": 4.72}}, "HISS": {"monolayer MoS₂": {"valence": 0.0, "conduction": 2.14}, "amorphous SiO₂": {"valence": -3.38, "conduction": 5.16}}, "TASK": {"monolayer MoS₂": {"valence": 0.0, "conduction": 1.76}, "amorphous SiO₂": {"valence": -2.37, "conduction": 6.13}}, "r²SCAN": {"monolayer MoS₂": {"valence": 0.0, "conduction": 1.73}, "amorphous SiO₂": {"valence": -2.12, "conduction": 4.12}}}, "lowest held charges as the Fermi level rises through the gap of monolayer MoS₂": {"HSE06": ["+1", "−1"], "HISS": ["+1", "−1"], "TASK": ["+1", "−1"], "r²SCAN": ["+1", "−1"]}, "charge_transition_levels": [{"charges": "+1/0", "eV": {"HSE06": 2.45, "HISS": 2.55, "TASK": 2.03, "r²SCAN": 2.1}, "against monolayer MoS₂": {"over the conduction edge": ["HSE06", "HISS", "TASK", "r²SCAN"]}, "in_HSE06": {"both_charges_can_be_the_lowest": false, "mass_weighted_distortion_angstrom_root_u": 6.4, "note": "The two charges differ in their bonds, so the distortion and any relaxation energy include that rebonding, which may have a barrier.", "from the edges of monolayer MoS₂, eV": {"over_valence": 2.45, "under_conduction": -0.33}, "from the edges of amorphous SiO₂, eV": {"over_valence": 5.2, "under_conduction": 2.28}, "eV in a cell of twice the area": 2.46}}, {"charges": "+1/−1", "eV": {"HSE06": 1.9, "HISS": 2.08, "TASK": 1.73, "r²SCAN": 1.59}, "against monolayer MoS₂": {"in the gap": ["HSE06", "HISS", "TASK", "r²SCAN"]}, "in_HSE06": {"both_charges_can_be_the_lowest": true, "note": "The two charges differ in their bonds, so the distortion and any relaxation energy include that rebonding, which may have a barrier.", "from the edges of monolayer MoS₂, eV": {"over_valence": 1.9, "under_conduction": 0.22}, "from the edges of amorphous SiO₂, eV": {"over_valence": 4.64, "under_conduction": 2.83}, "eV in a cell of twice the area": 1.9}}, {"charges": "0/−1", "eV": {"HSE06": 1.34, "HISS": 1.6, "TASK": 1.42, "r²SCAN": 1.09}, "against monolayer MoS₂": {"in the gap": ["HSE06", "HISS", "TASK", "r²SCAN"]}, "in_HSE06": {"both_charges_can_be_the_lowest": false, "note": "The two charges differ in their bonds, so the distortion and any relaxation energy include that rebonding, which may have a barrier.", "from the edges of monolayer MoS₂, eV": {"over_valence": 1.34, "under_conduction": 0.78}, "from the edges of amorphous SiO₂, eV": {"over_valence": 4.09, "under_conduction": 3.38}, "eV in a cell of twice the area": 1.33}}], "U = E(q+1) + E(q−1) − 2E(q), in eV, by q": {"0": {"HSE06": -1.1, "HISS": -0.95, "TASK": -0.61, "r²SCAN": -1.01}}, "charge_states": [{"charge": "+1", "formation_energy_eV": {"HSE06": -0.21, "HISS": -0.22, "r²SCAN": 0.1}, "in_HSE06": {"net_spin_moment_mu_B": 0, "atoms": [{"atom": "H184", "bonds_angstrom": {"O174": 1.035}, "iao_charge": 0.41}], "new_bonds_angstrom": {"O174–H184": 1.03}, "largest_move_of_a_host_atom_angstrom": {"within 5 Å": 0.4, "beyond": 0.4}, "included_correction_for_periodic_images_eV": 0.26, "near_atoms_angstrom": {"O162": [0.48, 1.87, 1.54], "O145": [-0.82, -0.57, -2.66], "O122": [-2.33, -1.49, -0.8], "O131": [-1.69, 2.35, 0.1], "O114": [1.01, -2.63, -0.66], "O113": [2.07, -0.53, -2.17], "Si89": [2.3, -1.71, -1.08], "O153": [2.87, -1.1, 0.31], "Si58": [-1.02, 2.46, 1.57], "Si66": [-2.33, -0.51, -2.07], "O123": [2.04, 0.06, 2.56], "O135": [1.32, -2.42, 1.95], "O125": [-3.11, -0.39, 1.37], "Si86": [2.53, -1.31, 1.9], "O102": [-2.89, 0.96, -1.68], "Si70": [1.8, 1.65, 2.49], "H184": [-1.53, 4.31, -1.3], "O174": [-0.68, 4.65, -0.82]}}, "change of HSE06's formation energy in a cell of twice the area, eV": -0.01, "higher_forms_without_the_electronic_search": {"r²SCAN": [{"eV_higher": 0.13, "net_spin_moment_mu_B": 0, "new_bonds_angstrom": {"O145–H184": 0.99}}, {"eV_higher": 0.16, "net_spin_moment_mu_B": 0, "new_bonds_angstrom": {"O131–H184": 0.99}}, {"eV_higher": 0.25, "net_spin_moment_mu_B": 0, "new_bonds_angstrom": {"O170–H184": 0.98}}, {"eV_higher": 0.85, "net_spin_moment_mu_B": 0, "new_bonds_angstrom": {"Si66–O108": 1.8, "O145–H184": 0.96}, "broken_bonds_angstrom": {"Si66–O145": 3.06}}]}}, {"charge": "0", "formation_energy_eV": {"HSE06": 2.23, "HISS": 2.33, "r²SCAN": 2.19}, "in_HSE06": {"net_spin_moment_mu_B": 1, "atoms": [{"atom": "H184", "bonds_angstrom": {}, "iao_charge": 0.01}], "largest_move_of_a_host_atom_angstrom": {"within 5 Å": 0.07, "beyond": 0.06}, "hirshfeld_spins": {"H184": 0.81}, "hyperfine_couplings_MHz": [{"atom": "H184", "isotope": "H-1", "isotropic": 1461.0, "principal_values": [1459.2, 1461.0, 1462.8]}, {"atom": "O162", "isotope": "O-17", "isotropic": -10.4, "principal_values": [-15.2, -8.0, -7.9]}, {"atom": "O114", "isotope": "O-17", "isotropic": -6.4, "principal_values": [-10.1, -4.5, -4.5]}, {"atom": "Si89", "isotope": "Si-29", "isotropic": 0.9, "principal_values": [0.0, 1.4, 1.4]}], "localised_orbitals": [{"eV": -2.01, "spin": "up", "filling": 1.0, "share_on_the_near_atoms": 0.94, "largest_shares": {"H184": 0.77}}], "included_correction_for_periodic_images_eV": 0.0, "near_atoms_angstrom": {"H184": [0.0, 0.0, 0.0], "O162": [0.43, 2.05, 1.64], "O145": [-0.83, -0.55, -2.67], "O114": [0.98, -2.61, -0.64], "O122": [-2.32, -1.53, -0.82], "O131": [-1.72, 2.43, 0.15], "Si89": [2.27, -1.72, -1.12], "O113": [2.06, -0.54, -2.2], "O123": [1.95, 0.08, 2.43], "O153": [2.91, -1.11, 0.24], "Si66": [-2.32, -0.48, -2.04], "Si58": [-1.1, 2.59, 1.63], "O125": [-3.05, -0.38, 1.37], "Si86": [2.56, -1.27, 1.83], "O102": [-2.87, 0.96, -1.57], "O135": [1.46, -2.47, 1.94], "Si70": [1.77, 1.68, 2.49]}}, "change of HSE06's formation energy in a cell of twice the area, eV": 0.0}, {"charge": "−1", "formation_energy_eV": {"HSE06": 3.58, "HISS": 3.94, "r²SCAN": 3.28}, "in_HSE06": {"net_spin_moment_mu_B": 0, "atoms": [{"atom": "H184", "bonds_angstrom": {"Si66": 1.478}, "iao_charge": -0.22}], "new_bonds_angstrom": {"Si66–H184": 1.48}, "largest_move_of_a_host_atom_angstrom": {"within 5 Å": 0.6, "beyond": 0.72}, "localised_orbitals": [{"eV": -0.08, "spin": "both", "filling": 1.0, "share_on_the_near_atoms": 0.96, "largest_shares": {"H184": 0.36, "O145": 0.26, "O102": 0.23}}], "included_correction_for_periodic_images_eV": 0.26, "near_atoms_angstrom": {"O122": [-2.02, -1.23, -0.72], "O162": [0.25, 2.01, 1.64], "H184": [-1.25, 1.08, -2.06], "Si66": [-2.06, -0.15, -1.99], "O114": [1.09, -2.67, -0.65], "O123": [1.75, 0.01, 2.41], "O145": [-0.7, -1.02, -2.77], "O153": [2.89, -1.02, 0.21], "Si89": [2.34, -1.75, -1.13], "O131": [-1.94, 2.48, 0.22], "O113": [2.17, -0.63, -2.29], "Si58": [-1.26, 2.62, 1.66], "Si70": [1.59, 1.62, 2.46], "Si86": [2.55, -1.23, 1.79], "O125": [-2.93, -0.48, 1.61], "O135": [1.61, -2.56, 1.92], "O102": [-3.37, 0.84, -1.22]}}, "change of HSE06's formation energy in a cell of twice the area, eV": -0.01, "higher_forms_without_the_electronic_search": {"r²SCAN": [{"eV_higher": 0.26, "net_spin_moment_mu_B": 0, "new_bonds_angstrom": {"Si89–H184": 1.51}}, {"eV_higher": 0.5, "net_spin_moment_mu_B": 0, "new_bonds_angstrom": {"Si61–H184": 1.51}}, {"eV_higher": 0.87, "net_spin_moment_mu_B": 0, "new_bonds_angstrom": {"Si72–H184": 1.49}}, {"eV_higher": 0.94, "net_spin_moment_mu_B": 0, "new_bonds_angstrom": {"Si64–H184": 1.63, "Si72–H184": 1.67}}, {"eV_higher": 0.99, "net_spin_moment_mu_B": 0, "new_bonds_angstrom": {"Si68–H184": 1.5}}]}}], "agreement_of_the_functionals": {"formation_energies_of_one_sign": "2 of 3"}, "run_times": ["r²SCAN relaxation in our DFT code, 30 runs (183 to 184 atoms): 63 to 1,549 s each on 16 vCPUs (AMD EPYC, AMD EPYC 9755, Intel Xeon, Intel Xeon 6975P-C, Intel Xeon Platinum 8488C).", "search of the defect's forms with the learned potential PET-MAD, 2 runs (184 atoms): 252 to 301 s each on 16 vCPUs (Intel Xeon).", "r²SCAN single point with a search for lower states in our DFT code, 4 runs (183 to 184 atoms): 199 to 716 s each on 16 vCPUs (AMD EPYC, AMD EPYC 9755, Intel Xeon).", "r²SCAN rough single points on the proposed forms in our DFT code, 5 runs (184 atoms): 54 to 239 s each on 16 vCPUs (AMD EPYC, Intel Xeon).", "relaxations with a learned potential, and not DFT, 6 runs (184 atoms): 8 to 17 s each on one shared H100.", "HSE06 relaxation in our DFT code, 4 runs (183 to 184 atoms): 324 to 1,560 s each on 16 vCPUs (AMD EPYC, Intel Xeon).", "HSE06 single point with a search for lower states in our DFT code (183 atoms): 909 s on 16 vCPUs (AMD EPYC).", "HSE06 single point with a search for lower states in our DFT code, 3 runs (184 atoms): 32 to 36 s each on one H100.", "HISS single point with a search for lower states in our DFT code, 4 runs (183 to 184 atoms): 1,029 to 1,648 s each on 16 vCPUs (AMD EPYC, Intel Xeon).", "TASK single point with a search for lower states in our DFT code, 4 runs (183 to 184 atoms): 193 to 406 s each on 16 vCPUs (AMD EPYC, Intel Xeon).", "HSE06 relaxation in our DFT code (366 atoms): 61 s on one H200.", "HSE06 relaxation in our DFT code, 3 runs (367 atoms): 998 to 1,694 s each on 32 vCPUs (AMD EPYC, Intel Xeon)."]}